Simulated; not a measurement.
{"material": "amorphous Al₆₆Si₃₄ oxide", "nominal_atomic_percent": {"Al": 24.72, "O": 62.55, "Si": 12.73}, "how_its_cells_were_made": "The learned potential PET-MAD-S 1.6 cooled 6 melts of about 98 atoms (starting temperature 3600 to 4100 K) at 80 to 91 K/ps, with its pressure corrected to DFT's, to 45% of their starting temperature, and then to 300 K in a few ps. VASP, in r²SCAN+rVV10 without spin, then relaxed each glass's atoms and volume at 0 K. Springs kept the hot anions from pairing. So fast a quench leaves more disorder than a real glass has, and the composition may really crystallise or unmix.", "cell": "Number 3 of 6. One cell's values scatter about the glass's.", "atoms_in_the_cell": {"Al": 24, "O": 60, "Si": 12}, "structure": {"method": "A learned potential's quench, last relaxed in r²SCAN+rVV10 by our DFT code.", "cubic_cell_side_angstrom": 10.27, "positions_angstrom": {"Al": [[6.85, 8.69, 2.18], [0.63, 4.77, 0.83], [2.68, 9.61, 1.89], [5.98, 5.17, 5.67], [0.76, 4.49, 6.46], [2.75, 10.07, 9.28], [2.16, 2.17, 1.2], [1.65, 3.22, 8.75], [2.64, 1.33, 6.79], [7.05, 3.51, 3.28], [4.89, 7.76, 4.77], [0.16, 0.53, 8.75], [9.27, 5.72, 8.58], [7.79, 4.97, 0.52], [1.11, 0.54, 3.96], [9.74, 9.54, 6.02], [2.19, 5.91, 8.74], [8.41, 0.47, 3.2], [8.25, 1.79, 7.49], [10.09, 8.18, 2.78], [5.78, 2.12, 6.14], [6.18, 4.13, 8.55], [2.96, 5.88, 4.52], [3.5, 4.06, 6.98]], "O": [[5.64, 7.58, 3.05], [7.08, 0.76, 6.45], [9.72, 0.18, 4.44], [6.62, 0.01, 3.08], [9.03, 3.04, 6.5], [2.35, 5.32, 6.14], [8.52, 4.61, 4.25], [5.52, 4.69, 2.56], [1.74, 3.06, 6.97], [9.62, 7.4, 8.79], [5.05, 1.27, 4.79], [7.1, 6.42, 1.34], [1.08, 9.3, 9.22], [8.24, 2.19, 3.97], [0.72, 4.54, 2.5], [9.63, 0.55, 7.22], [0.66, 4.89, 8.32], [9.46, 5.28, 0.11], [5.17, 4.84, 7.22], [8.26, 8.7, 6.24], [5.7, 8.86, 5.75], [4.44, 0.04, 9.55], [7.24, 6.34, 5.46], [2.93, 8.3, 0.82], [4.41, 6.25, 0.99], [9.63, 5.66, 6.39], [8.52, 8.96, 2.64], [5.72, 2.28, 2.43], [2.86, 4.14, 3.99], [0.1, 7.81, 1.09], [9.15, 9.79, 9.89], [0.88, 8.59, 6.24], [1.27, 9.37, 2.95], [6.52, 9.22, 8.25], [7.79, 3.76, 1.73], [4.02, 0.06, 2.7], [2.23, 0.54, 0.69], [5.77, 3.91, 0.0], [8.91, 1.14, 1.65], [9.15, 1.86, 9.23], [4.71, 6.0, 4.81], [0.43, 3.48, 4.81], [6.87, 0.91, 10.04], [7.6, 5.13, 8.89], [1.93, 5.94, 0.29], [6.29, 3.56, 5.02], [1.46, 2.04, 2.87], [3.57, 3.13, 1.28], [2.61, 6.65, 2.91], [9.67, 7.02, 4.06], [4.12, 2.38, 6.88], [1.15, 3.19, 0.17], [6.7, 2.71, 7.71], [2.02, 0.9, 5.29], [1.8, 1.37, 8.6], [3.18, 7.87, 5.32], [3.07, 4.37, 8.7], [2.6, 7.35, 7.94], [2.98, 9.82, 7.38], [6.23, 8.84, 0.61]], "Si": [[8.78, 6.11, 5.05], [10.11, 8.41, 9.91], [5.24, 0.89, 3.29], [5.11, 3.47, 1.41], [8.43, 0.95, 0.16], [9.06, 3.21, 4.92], [1.47, 3.58, 3.52], [6.88, 9.39, 6.67], [2.91, 6.79, 1.34], [2.41, 8.41, 6.7], [5.95, 9.84, 9.65], [5.66, 6.25, 2.01]]}}, "density": {"method": "The volume that VASP's r²SCAN+rVV10 gave after the learned potential's quench.", "known_error": "It was 4% from the measured density (root mean square) in 45 oxide glasses and dense films.", "g_per_cm3": 2.98}, "thermal_conductivity": {"method": "Calculated by the harmonic theory of Allen and Feldman, in r²SCAN+rVV10 without spin, by our plane-wave PAW DFT code. That relaxed the cell's atoms again at its volume, to 0.003 eV/Å, and found its force constants by perturbation theory, at 500 eV and Γ. They were interpolated to 4×4×4 wavevectors, with the long-ranged forces of the Born charges. A mode's diffusivity sums its couplings to the others by the heat flux, and we gave that sum's delta function a Gaussian's standard deviation of 1.6 meV, which is four spacings of the lower half of the modes. The modes have Bose–Einstein statistics, and the structure is frozen at every temperature. Anharmonicity, the long free paths of sound waves, any electrons' heat and a film's interfaces are left out.", "known_error": "It usually reads low, and it failed its check on films. For about 55 bulk oxide glasses at room temperature, it gave a median 0.8 of the measured value, and 0.65 to 1.1 for eight in ten. About a quarter of those were measured as diffusivities, which we multiplied by our own heat capacities. For 19 oxide and nitride films the median was 0.8 too, but that range was 0.5 to 1.6, and it predicted the changes between one laboratory's films no better than assuming none. In–Zn and In–Ga–Zn oxides read 0.45 to 0.75, and no oxide of Hf or Zr could be checked. Other temperatures are nearly unchecked, and the cold values can be much lower still, as Si₃N₄'s was at 100 K.", "at_300_k_w_per_m_k": 1.24, "along_x_y_and_z_at_300_k_w_per_m_k": [1.25, 1.15, 1.3], "by_temperature_w_per_m_k": {"100 K": 0.507, "150 K": 0.774, "200 K": 0.975, "250 K": 1.12, "300 K": 1.24, "400 K": 1.38, "500 K": 1.47, "600 K": 1.52}}, "dielectric_response": {"method": "Perturbation theory in r²SCAN+rVV10 by our DFT code, on a shifted 2×2×2 mesh, with the ions' part from the harmonic modes at Γ. One soft mode can dominate that part in a cell.", "known_error": "These weren't themselves checked against measurements. In 356 oxide cells both constants were a median 2% above those of a method in VASP, whose static constant erred by about 25% against measured oxides. That one was 1.6 to 1.8 times too high for five of nine films with much La or Zr, and only 0.4 to 0.6 of the four highest measured constants, those of Nb₂O₅, SrTa₂O₆, LaLuO₃ and a bismuth borate.", "electronic_dielectric_constant": 2.68, "static_dielectric_constant": 7.38, "mean_born_charges_e": {"Al": 2.8, "O": -1.76, "Si": 3.23}}, "run_times": ["r²SCAN+rVV10 relaxation, perturbation theory with a field and Allen–Feldman sums in our DFT code (96 atoms): 269 s on 16 vCPUs (AMD EPYC)."]}